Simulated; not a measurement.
{"formula": "Y2Ag3ZnAl4", "space_group": "P-4m2", "property": "Bader charges", "method": {"name": "r²SCAN, with Bader's analysis of the density", "program": "our DFT code", "known_error": "In our tests on over 100 crystals, our DFT code's and VASP's mean charges of an element differed by 0.01 e in the median, and by about 0.3 e at most, in perchlorates, where our DFT code's match a calculation with all the electrons."}, "notes": ["Sites are numbered by element in the order of the structure's list, and are given only where an element's atoms differ by 0.05 e or more.", "A Bader charge is not an oxidation state: in a salt it's usually smaller, and in an alloy it also counts how the atoms share the space.", "Our own script averages the atoms' charges, and gives any maximum of the density on a bond between two like atoms of a non-metal or metalloid to those atoms.", "Electrons between the atoms, as in an electride, count as an atom's unless the density has a maximum there."], "structure": {"cell": {"a": 4.248, "c": 10.803}, "sites": [["Y", "2g", 0, 0.5, 0.246], ["Ag", "1a", 0, 0, 0], ["Ag", "2g", 0, 0.5, 0.6374], ["Zn", "1b", 0.5, 0.5, 0], ["Al", "1c", 0.5, 0.5, 0.5], ["Al", "1d", 0, 0, 0.5], ["Al", "2g", 0, 0.5, 0.8666]], "relaxed_in": "r²SCAN", "starting_structure": "a calculated one from the Alexandria database"}, "values": {"mean_charges_e": {"Y": 1.7, "Ag": -2.17, "Zn": -0.9, "Al": 1.01}, "charges_of_unlike_sites_e": {"Ag1": -1.57, "Ag2": -2.47, "Al1": 1.15, "Al2": 1.14, "Al3": 0.86}, "mean_basin_volumes_Å3": {"Y": 17.1, "Ag": 29.7, "Zn": 21.0, "Al": 12.7}}, "ground_state": {"method": "r²SCAN", "program": "our DFT code", "energy_above_hull_meV_per_atom": 52, "magnetic_order": "none"}, "run_times": {"this_property": ["Our DFT code, r²SCAN single point with Bader charges (10 atoms, 432 k-points): 38 s on 4 vCPUs (AMD EPYC)."]}}